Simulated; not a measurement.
{"formula": "Ca2Cr2O5", "space_group": "Ima2", "property": "lattice thermal conductivity", "of": {"temperature_K": 300}, "method": {"name": "the phonons' Boltzmann equation with three-phonon, four-phonon and isotope scattering but none by spins, and wave-like tunnelling between branches, on forces from r²SCAN+U", "program": "The DFT code, phono3py 4.13 and FourPhonon 1.3, with our own scripts for the force constants", "known_error": "In our test of r²SCAN near 300 K on 44 crystals that are bonded in three dimensions, it lay typically 13% above single crystals' measured values and 50% above polycrystals', and one in ten was off by a factor of 2. None of those was a metal or a magnet, or held hydrogen."}, "notes": ["The crystal is taken as perfectly ordered, and any mixing of its elements on one kind of site, as in a solid solution, would usually lower the conductivity, and greatly if their masses differ widely.", "The conductivity is a mean over directions, for the perfect lattice as it is at 0 K, whether or not that survives to this temperature.", "The force constants were fitted to the forces in 40 randomly displaced supercells, with Born charges found by perturbation theory with PBEsol+U, on the crystal as relaxed in that, with a U of 2.8 eV on Cr.", "The forces are those of the antiferromagnetic state that was calculated, at 0 K. Heat that the spins carry is left out, and so is their scattering of phonons. That scattering would lower the lattice's part, above all where the spins are disordered. In our test at 300 K, MnF₂, MnO and MnTe, and NiO and Fe₂O₃ with a U, came out at 0.7 to 1.4 times their measured conductivities, but Cr₂O₃ at 3.4 times.", "The strongest bonds set the cubic forces' share, which says little of a loosely held atom.", "The carriers' medians are weighted by the heat that each mode carries, and that of the free path needn't be the product of the other two. These medians follow whichever modes still carry the heat, so more scattering can raise them.", "Branches are counted from the lowest at each wavevector.", "The phonons' mesh has 378 wavevectors, and a listed mode's share of the heat is that of all its equivalent wavevectors together. The modes nearest Γ also stand for the longer waves that the mesh misses, so their shares, and those of the lowest frequencies, depend on the mesh.", "Tunnelling between branches is in the conductivity, and is left out of the shares of the heat and of the medians.", "The grains' walls are taken to scatter every phonon. The values by axis within one grain have the bulk crystal's tunnelling.", "An element's sites are numbered in the order in which the structure lists them.", "The heat capacity and the diffusivity too are the vibrations' alone.", "Wavevectors q are in the reciprocal axes of the conventional cell. After ≡ comes the shortest equivalent one.", "The remaining notes are on the crystal's structure and ground state.", "In our tests on oxides, the gap in r²SCAN with a U missed measured ones by 0.5 eV on average, and was about as often too wide as too narrow.", "r²SCAN+U can choose the wrong magnetic order, or give one to a crystal that really has none."], "values": {"conductivity_W_per_m_K": 3.7, "conductivity_by_axis_W_per_m_K": {"a": 3.6, "b": 4.0, "c": 3.5}, "isotopically_pure_conductivity_W_per_m_K": 3.7, "conductivity_in_100_nm_grains_W_per_m_K": 3.0, "conductivity_by_axis_within_one_100_nm_grain_W_per_m_K": {"a": 3.0, "b": 3.2, "c": 2.9}, "frequency_below_which_heat_is_carried_in_100_nm_grains_cm-1": {"50%": 100, "90%": 376}, "percent_of_heat_by_the_lowest_three_branches_in_100_nm_grains": 54, "lattice_thermal_diffusivity_mm2_per_s": 1.4, "isochoric_heat_capacity_MJ_per_m3_K": 2.65, "heat_carriers": {"median_free_path_nm": 15, "median_speed_km_per_s": 3.4, "median_lifetime_ps": 4.0, "percent_of_heat_capacity_that_carries_half_the_heat": 0.68}, "frequency_below_which_heat_is_carried_cm-1": {"50%": 71, "90%": 329}, "percent_of_heat_by_frequency_cm-1": {"0 to 50": 32, "50 to 100": 29, "100 to 150": 13, "150 to 200": 5, "200 to 250": 5, "250 to 300": 5, "300 to 350": 2, "350 to 400": 3, "400 to 450": 3, "over 450": 3}, "percent_of_heat_by_branch": {"1": 26, "2": 24, "3": 14, "4": 2, "5": 3, "6": 2, "7 to 54": 29}, "modes_that_carry_the_most_heat": [{"branch": 3, "at": "q = (0, 1/7, 0)", "equivalent_wavevectors": 2, "frequency_cm-1": 64, "speed_km_per_s": 6.7, "lifetime_ps": 11, "percent_of_heat": 3.5}, {"branch": 1, "at": "q = (0, 1/7, 0)", "equivalent_wavevectors": 2, "frequency_cm-1": 34, "speed_km_per_s": 3.8, "lifetime_ps": 32, "percent_of_heat": 3.3}, {"branch": 2, "at": "q = (1/3, 0, 0)", "equivalent_wavevectors": 2, "frequency_cm-1": 29, "speed_km_per_s": 3.8, "lifetime_ps": 37, "percent_of_heat": 3.1}, {"branch": 1, "at": "q = (1/3, 1/7, 1/9)", "equivalent_wavevectors": 8, "frequency_cm-1": 51, "speed_km_per_s": 3.5, "lifetime_ps": 13, "percent_of_heat": 3.0}, {"branch": 2, "at": "q = (0, 0, 1/9)", "equivalent_wavevectors": 2, "frequency_cm-1": 31, "speed_km_per_s": 4.4, "lifetime_ps": 26, "percent_of_heat": 2.7}, {"branch": 2, "at": "q = (1/3, 0, 1/9)", "equivalent_wavevectors": 4, "frequency_cm-1": 43, "speed_km_per_s": 4.2, "lifetime_ps": 15, "percent_of_heat": 2.7}, {"branch": 1, "at": "q = (0, 1/7, 1/9)", "equivalent_wavevectors": 4, "frequency_cm-1": 41, "speed_km_per_s": 3.8, "lifetime_ps": 17, "percent_of_heat": 2.6}, {"branch": 2, "at": "q = (0, 1/7, 1/9)", "equivalent_wavevectors": 4, "frequency_cm-1": 44, "speed_km_per_s": 3.8, "lifetime_ps": 16, "percent_of_heat": 2.6}], "heat_capacity_weighted_anharmonic_linewidth_percent_of_frequency": 3.0, "cubic_forces_at_classical_thermal_displacements_percent_of_harmonic": 15, "four_phonon_percent_of_heat_carrying_phonons_scattering": 13, "tunnelling_percent_of_conductivity": 20}, "structure": {"cell": {"a": 14.945, "b": 5.521, "c": 5.341}, "sites": [["Ca", "8c", 0.1039, 0.0213, 0], ["Cr", "4a", 0, 0, 0.4953], ["Cr", "4b", 0.25, 0.5663, 0.0489], ["O", "4b", 0.25, 0.6197, 0.4026], ["O", "8c", 0.013, 0.7483, 0.2466], ["O", "8c", 0.1357, 0.0576, 0.4856]], "relaxed_in": "r²SCAN+U (U = 1 eV on Cr)", "starting_structure": "a calculated one from the Materials Project"}, "ground_state": {"method": "r²SCAN+U", "program": "dft", "energy_above_hull_meV_per_atom": 157, "magnetic_order": "antiferromagnetic"}, "notes_on_the_results": {"notes": ["The conductivity would be 15% higher without four-phonon scattering, and unchanged in the relaxation-time approximation.", "Our own correction for the longest sound waves, which phono3py's mesh samples poorly, gives 13% of the conductivity.", "Tunnelling isn't calculated again for the mean values without four-phonon scattering, with one isotope of each element and in grains, but is held at 0.75 W/(m K).", "By the fitted force constants, the lowest optical mode at Γ is 71 cm⁻¹, with 58% of its kinetic energy on O (49% on O2) and 42% on Ca; and the lowest mode of the waves that double the cell, at the zone-boundary point q = (0, 0, 1) ≡ (1, 0, 0), is 65 cm⁻¹, with 43% of its kinetic energy on O (23% on O3 and 20% on O2), 35% on Ca and 22% on Cr (22% on Cr1).", "A separate calculation of its harmonic spectrum, by frozen waves, found no imaginary mode at its own wavevectors."]}, "run_times": {"this_property": ["Drawing of randomly displaced supercells: 3 s on 4 vCPUs (AMD EPYC).", "r²SCAN+U single point, 44 runs (spin-polarised): from 49 s (108 atoms, 3 k-points) to 6.3 min (180 atoms, 10 k-points) on 16 vCPUs (AMD EPYC), summing to 99 min.", "PBEsol+U single point (36 atoms, 24 k-points, spin-polarised): 53 s on 4 vCPUs (AMD EPYC).", "PBEsol+U single point, 2 runs (36 atoms, spin-polarised): 34 s (96 k-points) and 35 s (100 k-points) on 16 vCPUs (AMD EPYC).", "PBEsol+U relaxation (36 atoms, 50 k-points, spin-polarised, 5 steps): 57 s on 16 vCPUs (AMD EPYC).", "PBEsol+U single point with band energies, 2 runs (36 atoms, 100 k-points, spin-polarised): 62 s (bands at 34 k-points) and 1.7 min (bands at 91 k-points) on 16 vCPUs (AMD EPYC).", "PBEsol+U DFPT permittivity and Born charges with their ground state (36 atoms, 60 k-points, 240-point k-mesh for the field's response in a reduced basis, spin-polarised): 13 min on 32 vCPUs (AMD EPYC).", "phono3py and FourPhonon, phonon Boltzmann transport with three-phonon scattering and randomly sampled four-phonon processes, after a fit of force constants to given forces (18 atoms, 378 three-phonon q-points): 3.2 min on 16 vCPUs (AMD EPYC).", "Together these used 36 vCPU-hours."]}}